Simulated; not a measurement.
{"property": "formation energy and charge levels of a defect in a 2D semiconductor or insulator", "host": "monolayer PdSe₂ (pentagonal)", "formula": "PdSe2", "defect": "Cu on a site of Pd beside O on a site of Se", "symbol": "Cu_Pd–O_Se", "series": ["Atoms on a site of Pd, beside O on a site of Se, in monolayer PdSe₂, with what is put in changing", "Monolayers with Cu on the site of a cation beside O on the site of an anion, with the host changing"], "method": "Plane-wave PAW DFT in our DFT code, on a free-standing monolayer that repeats only in its plane, with no symmetry and no vibrations. r²SCAN+rVV10 made 71 rough relaxations in a cell of 48 sites at one k-point, from different sites, remade bonds, random moves and net spins, and from the lowest neutral shapes among 120 relaxations in a learned potential. The search had no starts from the learned potential PET-MAD. In 3,051 other cases its starts gave a neutral form over 0.1 eV (4% of a typical gap) below the other first starts' in 1.0%, and such a form of another defect in 2.4%. That test covered only neutral states. r²SCAN+rVV10 relaxed the lowest few at each charge in the main cell of 72 sites at Γ, and HSE06, which has no dispersion here, relaxed the lowest few of those, and each charge's shape at the next. r²SCAN+rVV10 also tried HSE06's lowest. rev-vdW-DF2 relaxed only r²SCAN+rVV10's lowest, or failing that HSE06's. Each of these three functionals has its own lattice, which is held. Forces were brought under 0.025 eV/Å. The charges from −2 to +2 were tried. The screened hybrid is a single point on HSE06's structure. It is r²SCAN with a share of exact exchange that follows the sheet's calculated screening, from 7% at short range to 100% at long range. Spin–orbit coupling is only in the values that name it, which are single points with any moment along the normal. Each listed charge's lowest state in the main cell was tested by our DFT code's search for lower electronic states. A charged cell is corrected to a lone defect by our own form of the dielectric-slab correction (after Komsa and others, Phys. Rev. X 4, 031044), with r²SCAN+rVV10's static polarisabilities and the far atoms' potentials.", "lab_check_and_known_error": "This kind missed its lab check for levels, sites and ionisation energies, and passed it for the type of doping. The levels were measured by tunnelling in Mo and W dichalcogenides on substrates, while these sheets are free, and are themselves uncertain by 0.1 to 0.35 eV. With spin–orbit shifts added, HSE06's one-electron levels missed 21 measured depths by 0.30 eV on average (14% of the gap, against a mark of 10%), mostly by being shallower, and ordered 87% of clearly different pairs rightly. Its charge transition levels missed 12 by 0.29 eV (15%), the screened hybrid's by 0.27 (14%), and both ordered only 55% rightly. HSE06 had the measured type of doping in 24 of 26 cases, and the site, shape or spin in 10 of 14, some of them measured on thicker crystals, and two hosts' ionisation energies missed by 3% on average. Before doubtful measurements were set aside those were 25 of 29, 10 of 15 and, for three hosts, 6%. No formation energy was checked against a measurement. In r²SCAN+rVV10, and mostly in Mo and W dichalcogenides, a cell about twice as large moved formation energies and levels by 0.02 eV on average (under 1% of the mean energy or gap), though a shallow carrier's can move by 0.2. In that functional VASP repeated 49 formation energies to 0.02 eV on average (0.7% of their mean size), and 99 levels to under 0.01 eV (0.3% of the gap). In 59 cases from across this kind, a search with three times the starts found an HSE06 state that was over 0.1 eV lower (4% of a typical gap) at 10 of 195 charges, by up to 0.85 eV, though at none in a Mo or W dichalcogenide.", "definitions": "A defect counts as named while its guests stay near their sites and no other atom leaves its own by most of a bond. Other defects of the same atoms, such as swaps, weren't searched in full. Charge transition levels are thermodynamic, between the lowest shapes and spins found at each charge, and include the weakly screened energy of charging a sheet in vacuum. Of the band gaps, only the screened hybrid's and G₀W₀'s have that energy too, so a level just beyond another method's edge (a negative depth) can be inside a free sheet's gap. The screened hybrid's depths can be a few tenths of an eV too large, as its gap is mostly wider than G₀W₀'s and lacks spin–orbit coupling. A substrate or a dielectric would narrow the gap, and make donors and acceptors shallower. A carrier spreads over the cell if its mean weight on the outer half of the atoms is over 60% of that on all. A charge that is only such a carrier isn't counted, and a method that doesn't hold a charge has no value for its levels. A defect that is positive at mid-gap acts as a donor, and one that is negative as an acceptor, while a neutral one may still be a deep trap. There two charges are given where a level lies within 0.1 eV, and a neutral defect's spread carrier counts as given up. The screening length is 2π times the in-plane polarisability. One-electron levels are Kohn–Sham eigenvalues above that method's valence band, aligned by the far atoms with no charge correction. They're among the ten bands on either side of the last filled one, less those that spread over the cell. Without spin or spin–orbit coupling each holds two electrons. HSE06's solid reservoirs have r²SCAN+rVV10's cells, which are scaled to its own minimum unless they hold layers, chains or molecules. In a limit that is rich in one of the host's elements, the monolayer sets the other's, and no further compound is considered. A method in which the monolayer is unstable against its elements has no such limits. Heights count from the bent sheet, and nearest atoms are in Å from the defect's middle, with z along the normal. Moments are Hirshfeld's. A small v is a vacancy.", "notes": ["HSE06 suits metals poorly, so its formation energies that rest on metallic Pd are less sure, though the levels don't rest on that. In HSE06, r²SCAN+rVV10 and rev-vdW-DF2 that metal has a cohesion of about 3.0, 4.4 and 4.0 eV an atom.", "At the charge +2, r²SCAN+rVV10 didn't hold a further hole at the defect.", "At the charge -2, r²SCAN+rVV10 didn't hold a further electron at the defect."], "host_values": {"lattice_constants_Å": {"HSE06": [5.681, 5.846], "r²SCAN+rVV10": [5.642, 5.846], "rev-vdW-DF2": [5.678, 5.882]}, "bonds_in_HSE06_Å": {"Se–Se": [2.37], "Pd–Se": [2.43, 2.44]}, "band_gap_eV": {"HSE06": 2.21, "screened hybrid": 2.8, "r²SCAN+rVV10": 1.61, "rev-vdW-DF2": 1.39, "r²SCAN+rVV10 with spin–orbit coupling": 1.6, "G₀W₀ from r²SCAN, on HSE06's structure": 2.54}, "valence_band_from_the_vacuum_eV": {"HSE06": -5.97, "screened hybrid": -6.3, "r²SCAN+rVV10": -5.61, "rev-vdW-DF2": -5.6, "r²SCAN+rVV10 with spin–orbit coupling": -5.61}, "static_screening_length_in_r²SCAN+rVV10_Å": 28.5, "formation_energy_eV_per_formula_unit": {"HSE06": -1.3, "r²SCAN+rVV10": -0.51, "rev-vdW-DF2": -0.38}}, "formation_energy_when_neutral_eV": {"from fcc Cu, O₂ gas, fcc Pd and solid Se (P3_121)": {"HSE06": 1.29, "r²SCAN+rVV10": 0.67, "rev-vdW-DF2": 0.55}, "on the two limits": "They are lower bounds, since a guest's own compounds with the host's elements may form first, which can raise them by several eV.", "Se-rich, with Cu from fcc Cu and O from O₂ gas": {"HSE06": -0.01, "r²SCAN+rVV10": 0.16, "rev-vdW-DF2": 0.17}, "Pd-rich, with Cu from fcc Cu and O from O₂ gas": {"HSE06": 0.64, "r²SCAN+rVV10": 0.41, "rev-vdW-DF2": 0.36}}, "energy_to_part_it_into_its_two_neutral_defects_eV": {"HSE06": 0.33, "r²SCAN+rVV10": 0.29, "rev-vdW-DF2": 0.29}, "charge_with_the_Fermi_level_at_mid_gap": {"HSE06": "0", "screened hybrid": "0", "r²SCAN+rVV10": "0", "rev-vdW-DF2": "0"}, "charges_stable_within_the_gap": {"HSE06": [0, -1], "screened hybrid": [1, 0, -1]}, "charge_transition_levels": [{"transition": "(+1/0)", "from_the_vacuum_eV": {"HSE06": -6.04, "screened hybrid": -5.93, "r²SCAN+rVV10": -5.71, "rev-vdW-DF2": -5.68, "r²SCAN+rVV10 with spin–orbit coupling": -5.7}, "above_the_valence_band_eV": {"HSE06": -0.07, "screened hybrid": 0.37, "r²SCAN+rVV10": -0.1, "rev-vdW-DF2": -0.08, "r²SCAN+rVV10 with spin–orbit coupling": -0.1}, "below_the_conduction_band_eV": {"HSE06": 2.28, "screened hybrid": 2.43, "r²SCAN+rVV10": 1.71, "rev-vdW-DF2": 1.47, "r²SCAN+rVV10 with spin–orbit coupling": 1.7}}, {"transition": "(0/-1)", "from_the_vacuum_eV": {"HSE06": -4.28, "screened hybrid": -4.25, "r²SCAN+rVV10": -4.2, "rev-vdW-DF2": -4.39, "r²SCAN+rVV10 with spin–orbit coupling": -4.2}, "above_the_valence_band_eV": {"HSE06": 1.69, "screened hybrid": 2.05, "r²SCAN+rVV10": 1.41, "rev-vdW-DF2": 1.21, "r²SCAN+rVV10 with spin–orbit coupling": 1.41}, "below_the_conduction_band_eV": {"HSE06": 0.52, "screened hybrid": 0.75, "r²SCAN+rVV10": 0.2, "rev-vdW-DF2": 0.18, "r²SCAN+rVV10 with spin–orbit coupling": 0.19}}], "agreement_of_the_methods": "HSE06, r²SCAN+rVV10 and rev-vdW-DF2 agree on the sign of the formation energy from the elements, and span 0.74 eV, or 57% of the largest. HSE06, screened hybrid, r²SCAN+rVV10 and rev-vdW-DF2 agree on its charge at mid-gap. From the vacuum, the 4 functionals' (+1/0) levels span 0.36 eV, or 16% of HSE06's gap. From the vacuum, the 4 functionals' (0/-1) levels span 0.19 eV, or 9% of HSE06's gap.", "states": [{"charge": 1, "method": "HSE06", "net_spin_μB": 0, "structure": "One Cu lies 0.09 Å along the normal and 0.28 Å sideways from a site of Pd, with 1 O at 2.00 Å and 3 Se at 2.39, 2.41 and 2.44 Å. One O lies 0.76 Å inwards and 0.05 Å sideways from a site of Se, with 1 Se at 1.84 Å, 1 Cu at 2.00 Å and 1 Pd at 2.20 Å. The two sites are 2.43 Å apart. The sheet bends by 0.2 Å across the cell. The Cu and the O are 2.01 Å apart.", "Bader_charges_e": ["Cu +0.67", "O -1.03"], "one_electron_levels_in_the_gap_eV": {"HSE06": ["0.64: empty, 63% on Se, 20% on Cu, 13% on Pd", "2.02: empty, 53% on Se, 44% on Pd"], "r²SCAN+rVV10 with spin–orbit coupling": ["0.30 (×2): empty", "1.41 (×2): empty"]}, "charge_correction_eV": 0.65, "nearest_atoms": ["Cu 0.29 -0.96 -0.11", "O -0.29 0.96 -0.07", "Se 0.85 2.22 -0.77", "Se 0.91 -3.27 -0.59", "Pd -2.37 1.65 -0.21", "Se -1.87 -1.80 0.54", "Se 2.57 -0.55 -0.68", "Se -1.87 3.82 0.75", "Se -3.11 -0.53 -0.98", "Pd 3.09 1.66 0.06", "Pd 0.30 4.49 -0.01", "Se 3.76 -1.89 0.87", "Se -0.34 -4.76 0.76"]}, {"charge": 0, "method": "HSE06", "net_spin_μB": 1, "structure": "One Cu lies 0.09 Å along the normal and 0.27 Å sideways from a site of Pd, with 1 O at 2.08 Å and 3 Se at 2.41, 2.43 and 2.54 Å. One O lies 0.78 Å inwards from a site of Se, with 1 Se at 1.82 Å, 1 Cu at 2.08 Å and 1 Pd at 2.16 Å. The two sites are 2.43 Å apart. The Cu and the O are 2.09 Å apart.", "largest_moments_μB": ["Cu 0.39", "Se 0.20", "Se 0.11", "Se 0.10"], "Bader_charges_e": ["Cu +0.70", "O -1.05"], "one_electron_levels_in_the_gap_eV": {"HSE06": ["0.18: up, filled, 72% on Se, 16% on Pd, 10% on Cu", "1.59: down, empty, 50% on Se, 33% on Cu, 13% on Pd"], "r²SCAN+rVV10 with spin–orbit coupling": ["0.34: filled", "0.93: empty", "1.52: empty"]}, "nearest_atoms": ["Cu 0.30 -1.00 -0.14", "O -0.30 1.00 -0.10", "Se 0.85 2.23 -0.81", "Pd -2.36 1.64 -0.22", "Se 0.96 -3.39 -0.69", "Se -1.85 -1.83 0.64", "Se 2.57 -0.54 -0.83", "Se -1.84 3.79 0.73", "Se -3.10 -0.58 -0.92", "Pd 3.11 1.64 -0.01", "Se 3.76 -1.91 0.70", "Pd 0.33 4.48 -0.02", "Se -0.27 -4.82 0.74"], "next_states_found": [{"higher_by_eV": {"HSE06": 0.04}, "net_spin_μB": 1, "structure": "One Cu lies 0.15 Å along the normal and 0.22 Å sideways from a site of Pd, with 1 O at 2.06 Å and 3 Se at 2.42 (×2) and 2.54 Å. One O lies 0.79 Å inwards and 0.06 Å sideways from a site of Se, with 1 Se at 1.82 Å, 1 Cu at 2.06 Å and 1 Pd at 2.21 Å. The two sites are 2.44 Å apart. The sheet bends by 0.2 Å across the cell. The Cu and the O are 2.05 Å apart."}]}, {"charge": -1, "method": "HSE06", "net_spin_μB": 0, "structure": "One Cu lies 0.14 Å along the normal and 0.21 Å sideways from a site of Pd, with 3 Se at 2.36 (×2) and 2.47 Å. One O lies 0.67 Å inwards and 0.31 Å sideways from a site of Se, with 1 Se at 1.76 Å and 1 Pd at 2.05 Å. The two sites are 2.43 Å apart. The sheet bends by 0.2 Å across the cell. The Cu and the O are 2.85 Å apart.", "Bader_charges_e": ["Cu +0.43", "O -1.02"], "one_electron_levels_in_the_gap_eV": {"HSE06": ["0.13: filled, 71% on Se, 25% on Pd", "0.24: filled, 54% on Se, 25% on Pd, 20% on O", "0.80: filled, 55% on Se, 30% on Cu, 11% on Pd"], "r²SCAN+rVV10 with spin–orbit coupling": ["0.11 (×2): filled", "0.24 (×2): filled", "0.84 (×2): filled"]}, "charge_correction_eV": 0.67, "nearest_atoms": ["Cu 0.37 -1.37 -0.31", "O -0.37 1.37 -0.02", "Se 0.78 2.46 -0.80", "Pd -2.36 1.84 -0.19", "Se -1.76 -1.78 0.62", "Se 2.42 -0.39 -0.94", "Se 1.02 -3.60 -1.14", "Se -1.85 3.99 0.74", "Se -3.04 -0.44 -0.85", "Pd 0.33 4.69 0.01", "Pd 3.05 1.77 -0.07", "Se 3.72 -1.85 0.42", "Se -0.18 -4.75 0.53"]}], "lowest_neutral_shapes_of_the_search": [{"method": "r²SCAN+rVV10, roughly, in the small cell", "above_the_lowest_eV": 0.0, "net_spin_μB": 1, "structure": "One Cu lies 0.10 Å along the normal and 0.25 Å sideways from a site of Pd, with 1 O at 2.07 Å and 3 Se at 2.39, 2.41 and 2.51 Å. One O lies 0.81 Å inwards and 0.05 Å sideways from a site of Se, with 1 Se at 1.84 Å, 1 Cu at 2.07 Å and 1 Pd at 2.16 Å. The two sites are 2.43 Å apart. The sheet bends by 0.1 Å across the cell. The Cu and the O are 2.07 Å apart."}, {"method": "r²SCAN+rVV10, roughly, in the small cell", "above_the_lowest_eV": 1.47, "net_spin_μB": 1, "structure": "One Se lies 1.12 Å sideways from a site of Se, with 1 O at 1.79 Å, 1 Pd at 2.46 Å and 1 Cu at 2.48 Å. From it, that site's other neighbours are 1 Pd at 3.55 Å. One Cu lies 0.38 Å along the normal and 0.26 Å sideways from a site of Pd, with 4 Se at 2.43 (×3) and 2.48 Å. One O lies 0.87 Å inwards and 1.19 Å sideways from a site of Se, with 1 Se at 1.79 Å and 2 Pd at 2.20 and 2.23 Å. A site of Se is empty. The sheet bends by 0.3 Å across the cell. The Cu and the O are 3.69 Å apart."}], "run_times": ["r²SCAN+rVV10 single point in our DFT code (48 atoms): 26 s on 4 vCPUs (AMD EPYC).", "r²SCAN+rVV10 rough relaxations of the search, up to eight in turn, in our DFT code, 17 runs (48 atoms): 132 to 2,271 s each on 4 vCPUs (AMD EPYC 9755).", "relaxations with a learned potential, and not DFT (48 atoms): 5 s on one shared H100.", "r²SCAN+rVV10 single point in our DFT code, 5 runs (72 atoms): 35 to 196 s each on 16 vCPUs (AMD EPYC, AMD EPYC 9755).", "r²SCAN+rVV10 relaxation in our DFT code, 6 runs (72 atoms): 113 to 565 s each on 16 vCPUs (AMD EPYC 9755, Intel Xeon 6975P-C).", "HSE06 single point in our DFT code (72 atoms): 16 s on one H100.", "HSE06 relaxation in our DFT code, 6 runs (72 atoms): 14 to 28 s each on one H100.", "HSE06 search for a lower electronic state in our DFT code, 3 runs (72 atoms): 37 to 59 s each on one H100.", "r²SCAN+rVV10 search for a lower electronic state in our DFT code, 3 runs (72 atoms): 389 to 787 s each on 16 vCPUs (AMD EPYC 9755).", "screened hybrid single point in our DFT code (72 atoms): 30 s on one H200.", "screened hybrid single point with a search for a lower electronic state in our DFT code, 3 runs (72 atoms): 49 to 90 s each on one H100.", "rev-vdW-DF2 single point in our DFT code (72 atoms): 33 s on 16 vCPUs (AMD EPYC).", "rev-vdW-DF2 relaxation with a search for a lower electronic state in our DFT code, 3 runs (72 atoms): 141 to 403 s each on 16 vCPUs (AMD EPYC 9755).", "r²SCAN+rVV10 spin–orbit single point in our DFT code (72 atoms): 17 s on one H100.", "r²SCAN+rVV10 spin–orbit single point with a search for a lower electronic state in our DFT code, 3 runs (72 atoms): 20 to 32 s each on one H100."]}